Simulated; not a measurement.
{"formula": "Cs8HBr4Cl3", "space_group": "R-3m", "property": "band gap", "method": {"name": "HSE06, without phonons or spin–orbit coupling, but for the values that name the coupling", "program": "dft"}, "notes": ["Whether the gap is direct is left open, since the calculated cell is nearly 4 copies of a smaller one, whose bands it folds together."], "structure": {"cell": {"a": 9.925, "c": 24.341}, "sites": [["Cs", "6c", 0, 0, 0.2543], ["Cs", "18h", 0.1626, 0.8374, 0.0772], ["H", "3a", 0, 0, 0], ["Br", "3b", 0, 0, 0.5], ["Br", "9d", 0.5, 0, 0.5], ["Cl", "9e", 0.5, 0, 0]], "relaxed_in": "r²SCAN+rVV10", "starting_structure": "a calculated one from the Alexandria database"}, "values": {"band_gap_eV": 4.1, "gap_type": null, "least_direct_gap_eV": null, "band_gap_with_spin_orbit_eV": 4.1}, "ground_state": {"method": "r²SCAN+rVV10", "program": "dft", "energy_above_hull_meV_per_atom": 45, "band_gap_eV": 3.44, "magnetic_order": "none"}, "notes_on_the_results": {"notes": ["Spin–orbit coupling doesn't change the gap in r²SCAN on this structure, and so is taken not to change HSE06's."], "on_the_method": {"known_error": "In our tests on ten ionic halides to which it gave 4 to 6 eV, HSE06 was 1.1 to 2.6 eV narrower than the measured band gap."}}, "run_times": {"this_property": ["HSE06 single point with band energies (16 atoms, 2×2×2 k-mesh, bands at 1 k-point): 21 s on 16 vCPUs (Intel Xeon).", "r²SCAN single point, 2 runs (16 atoms): 11 s (16 k-points) and 17 s (4×4×4 k-mesh) on 4 vCPUs (Intel Xeon).", "r²SCAN single point with band energies, 2 runs (16 atoms, 16 k-points, bands at 29 k-points): 5 to 7 s each on 16 vCPUs (AMD EPYC).", "r²SCAN+SOC single point with band energies (16 atoms, 16 k-points, with a search for the band edges over many further k-points): 24 s on 16 vCPUs (Intel Xeon).", "Together these used 17 vCPU-minutes.", "Of these, the runs added for a study of the band edges with spin–orbit coupling (methods run: r²SCAN, r²SCAN+SOC) used 11 vCPU-minutes.", "A calculation may also rest on runs that weren't added for it."]}}